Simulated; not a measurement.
{"formula": "Hf2ON2", "space_group": "P1", "property": "doping limits", "method": {"name": "r²SCAN supercells of the charged native defects, at one k-point, relaxed in VASP, given their energies by single points in our DFT code, corrected for their size, and set against HSE06's band edges", "program": "VASP 6.6.1 for the supercells' structures, with our DFT code for their energies, our DFT code for the band edges and the permittivity, and pydefect 0.10.1 for the correction", "known_error": "Where two crystals' limits differed by 0.75 eV or more, the one with the lower value had reached the higher measured carrier density in 26 of 26 p-type pairs, mostly against three oxides, and 36 of 47 n-type ones, and in wide gaps the limits can be too hopeful by 0.7 eV or more. Those tests had VASP's energies for the supercells, and not our DFT code's. The cells weren't relaxed again in our DFT code, which would usually change the energies only slightly."}, "notes": ["A limit is the Fermi level at which the first of these native defects costs nothing, and says nothing of whether a dopant dissolves or is shallow.", "The remaining notes are on the crystal's structure and ground state.", "The gap in r²SCAN is typically 20 to 30% too narrow, by our tests."], "caution": "Some of these results are doubtful; see the notes after them.", "structure": {"cell": {"a": 8.689, "b": 8.705, "c": 8.704, "alpha": 109.6, "beta": 109.45, "gamma": 109.24}, "sites": [["Hf", "1a", 0, 0, 0], ["Hf", "1a", 0.0036, 0.509, 0.5024], ["Hf", "1a", 0.0485, 0.2622, 0.7332], ["Hf", "1a", 0.2193, 0.4714, 0.1884], ["Hf", "1a", 0.2426, 0.21, 0.4716], ["Hf", "1a", 0.2614, 0.7278, 0.9696], ["Hf", "1a", 0.2842, 0.9717, 0.7633], ["Hf", "1a", 0.4716, 0.1842, 0.2251], ["Hf", "1a", 0.4976, 0.427, 0.9391], ["Hf", "1a", 0.5028, 0.9376, 0.4332], ["Hf", "1a", 0.5329, 0.755, 0.7152], ["Hf", "1a", 0.7135, 0.4679, 0.6879], ["Hf", "1a", 0.7543, 0.712, 0.4826], ["Hf", "1a", 0.7638, 0.2411, 0.983], ["Hf", "1a", 0.7929, 0.9817, 0.2628], ["Hf", "1a", 0.966, 0.6921, 0.2267], ["O", "1a", 0.2181, 0.737, 0.2147], ["O", "1a", 0.2675, 0.2728, 0.2509], ["O", "1a", 0.4764, 0.4942, 0.7071], ["O", "1a", 0.5198, 0.995, 0.7045], ["O", "1a", 0.7063, 0.6915, 0.2039], ["O", "1a", 0.7351, 0.9845, 0.0087], ["O", "1a", 0.7841, 0.9939, 0.5165], ["O", "1a", 0.9798, 0.4867, 0.7519], ["N", "1a", 0.0088, 0.2545, 0.4631], ["N", "1a", 0.023, 0.7732, 0.5079], ["N", "1a", 0.0232, 0.9498, 0.2317], ["N", "1a", 0.2067, 0.9504, 0.9643], ["N", "1a", 0.2442, 0.1803, 0.7019], ["N", "1a", 0.2885, 0.71, 0.7361], ["N", "1a", 0.2988, 0.4987, 0.9874], ["N", "1a", 0.4777, 0.6789, 0.4401], ["N", "1a", 0.4879, 0.1847, 0.4888], ["N", "1a", 0.5248, 0.9567, 0.2013], ["N", "1a", 0.5279, 0.2348, 0.0209], ["N", "1a", 0.7202, 0.4496, 0.4306], ["N", "1a", 0.7634, 0.4649, 0.9413], ["N", "1a", 0.7921, 0.7531, 0.7483], ["N", "1a", 0.9758, 0.2032, 0.9232], ["N", "1a", 0.9959, 0.4529, 0.2464]], "relaxed_in": "r²SCAN", "starting_structure": "a calculated one from the Materials Project"}, "values": {"host_band_gap_eV": 3.17, "p_type_limit_above_valence_band_eV": 1.85, "n_type_limit_below_conduction_band_eV": 1.05, "growth_for_these_limits": "the best for each doping"}, "ground_state": {"method": "r²SCAN", "program": "our DFT code", "energy_above_hull_meV_per_atom": 0, "magnetic_order": "none"}, "notes_on_the_results": {"notes": ["The limits are from vacancies of Hf, O and N; interstitial Hf, O and N; the antisites O on N, O on Hf, N on Hf, Hf on O, Hf on N and N on O. Of the sites of Hf, O and N, only three each were calculated. Net charges are in brackets, with any spin. With its electrons paired, each is taken at its usual charges, or, if it has none, at growing charges of both signs, up to one that is too great for it, and beyond 4 only as far as its ions' full charges lead. Unpaired electrons are tried where one of those states has a level for them. A listed state needn't be the defect's stable one anywhere in the gap, and at a high charge may include carriers that the host traps beside it. The supercell has 80 atoms, and its images lie 10.0 Å apart. There, at one mean-value k-point, away from Γ, VASP relaxed 226 defect structures with PBEsol, and then, with r²SCAN, each defect's best at each charge that it held. A relaxation stops, often at its first step in the second functional, once it is predicted to gain under 4 meV more in the first or 8 meV in the second, and that gain is counted. One that runs out of steps may have up to 50 meV left. The size correction (after Kumagai and Oba) uses a static permittivity of 23 to 25 by axis.", "Aligned by the mean electrostatic potential, HSE06's valence-band top lies 0.46 eV below r²SCAN's, and its conduction-band bottom 0.25 eV above r²SCAN's, whose gap is 2.45 eV with the supercell's settings. These values leave out spin–orbit coupling, which hardly changes the ground state's gap. HSE06 can make a gap this wide too narrow, and both limits too hopeful. In our tests the limits were up to 0.7 eV too hopeful in main-group oxides and nitrides, and the gaps fell shortest in salts, while those of titanates and a tantalate were about right. The chemical potentials are bounded by the crystal's competing phases, calculated in our DFT code with r²SCAN at 0 K, and by N₂ and O₂ at 1000 K and 1 bar, with free energies from CODATA and the NIST-JANAF tables. Any lower form of its own formula is ignored.", "The formation energies and limits are from single points in our DFT code with r²SCAN, at the same k-point, on the structures that VASP relaxed in that functional. The elements' energies are our DFT code's too, as the chemical potentials are. The structures, the spins and the orbitals that decide which states count are VASP's. So are r²SCAN's own gap and band edges above.", "p-type limit: 1.85 eV, counted from the valence-band top into the gap. With the Fermi level there, O on N (+) costs nothing. This is in the growth that favours p-type doping most, with chemical potentials, counted from the elements at 0 K, of −3.00 eV for Hf, −4.28 eV for O and −1.03 eV for N, in equilibrium with N₂ gas at 1000 K and 1 bar and solid Hf₃N₄ from the Materials Project.", "In that growth, with the Fermi level at the valence-band top, the formation energies, in the order in which the donors would pin it, are −1.85 eV for O on N (+), −2.59 eV for the N vacancy (3+), −1.63 eV for the O vacancy (2+), −1.34 eV for the N vacancy (2+, spin 1/2), −2.84 eV for Hf on O (6+), −3.01 eV for Hf on N (7+), −1.60 eV for Hf on N (6+, spin 1/2), −1.27 eV for Hf on O (5+, spin 1/2), −0.42 eV for Hf on N (5+), 0.09 eV for the O vacancy (+, spin 1/2), 0.38 eV for Hf on O (4+), 0.49 eV for interstitial Hf (3+, spin 1/2), 1.23 eV for Hf on N (4+, spin 1/2), 0.50 eV for the N vacancy (+), 1.13 eV for interstitial N (2+, spin 1/2), 2.27 eV for Hf on O (3+, spin 1/2), 5.78 eV for O on Hf (5+, spin 1/2), 5.15 eV for N on Hf (4+, spin 1/2), 4.16 eV for Hf on N (3+), 6.46 eV for O on Hf (4+), 5.93 eV for N on Hf (3+), 7.29 eV for O on Hf (3+, spin 1/2), 4.92 eV for Hf on O (2+, spin 1), 5.98 eV for Hf on N (2+, spin 1/2), 6.93 eV for N on Hf (2+, spin 1/2), 9.90 eV for O on Hf (2+, spin 1), 6.02 eV for N on Hf (+), 7.40 eV for Hf on O (+, spin 1/2), 8.59 eV for Hf on N (+) and 10.71 eV for O on Hf (+, spin 1/2). The energy of interstitial N (+) isn't given, since its structure may not be the lowest. The energy of interstitial N (3+) isn't given, since its structure may not be the lowest. The energy of interstitial Hf (4+) isn't given, since its structure may not be the lowest. Where a defect costs more at a greater charge, by these energies it never takes that charge with the Fermi level in the gap. For a lower form of O on Hf (2+, spin 1) there is only a rough estimate from PBEsol, by which it would pin the Fermi level later. O on N (+) has 4 Hf at 2.16 to 2.34 Å, where N had 4 Hf at 2.11 to 2.27 Å.", "n-type limit: 1.05 eV, counted from the conduction-band bottom into the gap. With the Fermi level there, N on O (−) costs nothing. This is in the growth that favours n-type doping most, with chemical potentials, counted from the elements at 0 K, of −2.37 eV for Hf, −4.60 eV for O and −1.50 eV for N, in equilibrium with solid Hf₃O₃N₂ from our own calculations and solid Hf₇N₈ from OQMD. The limit depends on how stable solid Hf₃O₃N₂ and solid Hf₇N₈ really are, for which only a predicted structure was used.", "In that growth, with the Fermi level at the conduction-band bottom, the formation energies, in the order in which the acceptors would pin it, are −1.05 eV for N on O (−), 0.61 eV for the Hf vacancy (4−), 1.71 eV for O on Hf (6−), 3.11 eV for O on Hf (5−, spin 1/2), 1.39 eV for interstitial N (2−, spin 1/2), 3.87 eV for N on Hf (5−), 2.65 eV for the Hf vacancy (3−, spin 1/2), 4.37 eV for N on Hf (4−, spin 1/2), 4.38 eV for O on Hf (4−), 5.68 eV for N on Hf (3−), 6.30 eV for O on Hf (3−, spin 1/2), 8.78 eV for Hf on O (4−), 8.60 eV for Hf on O (3−, spin 1/2), 2.89 eV for the N vacancy (−), 6.28 eV for N on Hf (2−, spin 1/2), 10.70 eV for Hf on N (3−), 8.15 eV for O on Hf (2−, spin 1), 8.59 eV for Hf on O (2−), 10.39 eV for Hf on N (2−, spin 1/2), 7.53 eV for N on Hf (−), 8.78 eV for Hf on O (−, spin 1/2), 10.17 eV for O on Hf (−, spin 1/2) and 10.44 eV for Hf on N (−). The energy of interstitial N (−) isn't given, since its structure may not be the lowest. The energy of interstitial N (3−) isn't given, since its structure may not be the lowest. The energy of interstitial O (2−) isn't given, since its structure may not be the lowest. Where a defect costs more at a greater charge, by these energies it never takes that charge with the Fermi level in the gap. N on O (−) has 4 Hf at 2.10 to 2.18 Å, where O had 4 Hf at 2.14 to 2.27 Å.", "The N vacancy (3−), the N vacancy (2−), N on Hf (7−) and N on Hf (6−) are left out, since each doesn't hold that charge here, and gives electrons to the conduction band or to distant atoms. Whether a defect holds a charge was tested only in PBEsol or r²SCAN, so a state that is left out might be held with the Fermi level between r²SCAN's band edge and HSE06's. A hole or an electron in a wide orbital that is made of a band's own states is taken to move with that band's edge from r²SCAN to HSE06. The formation energies above include that change, which is 0.50 eV for Hf on N (3−) and 0.25 eV for Hf on N (2−, spin 1/2).", "Another form of this crystal is 2 meV per atom lower, so this one may be unstable to a distortion that this supercell can't hold."]}, "run_times": {"this_property": ["Our DFT code, r²SCAN single point (40 atoms, 3×3×3 k-mesh): 23 s on 16 vCPUs (AMD EPYC).", "Our DFT code, HSE06 single point with band energies (40 atoms, 3×3×3 k-mesh, bands at 1 k-point): 13 min on 32 vCPUs (Intel Xeon).", "Our DFT code, r²SCAN single point with band energies (40 atoms, 48 k-points, bands at 4 k-points): 51 s on 16 vCPUs (AMD EPYC).", "Our DFT code, r²SCAN DFPT Γ-point phonons, permittivity and Born charges with their ground state (40 atoms, 3×3×3 k-mesh, further k-points of its own for the field's response): 11 min on 16 vCPUs (AMD EPYC).", "pydefect, finite-size charge corrections, 292 runs: 2 to 4 s each on 4 vCPUs, summing to 11 min.", "Our DFT code, r²SCAN single point, 60 runs (1 k-point): from 28 s (80 atoms, charged cell) to 3.9 min (80 atoms, spin-polarised, charged cell) on 4 vCPUs (Intel Xeon), summing to 89 min.", "Its runs, timed or not, include those on the perfect crystal, and any on an element, but not those behind its hull of competing phases."]}}